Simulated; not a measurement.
{"formula": "BaCaGe", "space_group": "P4/nmm", "property": "infrared spectrum", "method": {"name": "r²SCAN, from the harmonic vibrations at Γ and the Born charges", "program": "dft", "known_error": "In our tests of r²SCAN on 200 measured infrared and Raman lines of 41 crystals, half of the frequencies were within 1.6% and nine in ten within 7%, soft ones worst, but no intensity was compared with a measurement."}, "notes": ["By symmetry, the optical modes are 2A1g + B1g + 3Eg, seen in Raman spectra alone; and 2A2u + 2Eu, seen in infrared spectra alone.", "Only a few kinds of bond are examined in naming a mode's motion, so it may also stretch others.", "The lines are at their harmonic, transverse frequencies. Stability away from Γ wasn't calculated. Intensities are areas, averaged over directions and for a mole of the formula as it's written. A relative one has the largest as 100, and is null where symmetry forbids the line. Brackets give the direction of the field that is absorbed. Only the main shares of the kinetic energy are given."], "caution": "Some of these results are doubtful; see the notes after them.", "values": {"infrared_active_lines": 4, "strongest_line_cm-1": null}, "structure": {"origin_choice": 2, "cell": {"a": 5.08, "c": 7.917}, "sites": [["Ba", "2c", 0.25, 0.25, 0.3637], ["Ca", "2a", 0.75, 0.25, 0], ["Ge", "2c", 0.25, 0.25, 0.7824]], "relaxed_in": "r²SCAN", "starting_structure": "a calculated one from the Alexandria database"}, "ground_state": {"method": "r²SCAN", "program": "dft", "energy_above_hull_meV_per_atom": 0, "magnetic_order": "none"}, "notes_on_the_results": {"notes": ["In r²SCAN the least direct gap is only 0.24 eV, under our limit of 0.3 eV, below which the response to a field may not be converged. So the spectrum's numbers are only as calculated, and none but the number of lines counts as a value.", "The Born charges, as means over directions and each element's atoms, are 2.62 for Ba, 1.45 for Ca and −4.07 for Ge.", "The remaining notes are on the crystal's structure and ground state.", "In r²SCAN, a gap as narrow as this crystal's is often half the real one, or less."]}, "run_times": {"this_property": ["r²SCAN DFPT Γ-point phonons, permittivity and Born charges with their ground state (6 atoms, 192 k-points, 1,280-point k-mesh for the density and further k-points of its own for the field's response): 2.5 min on 16 vCPUs (AMD EPYC).", "r²SCAN DFPT Γ-point phonons with their ground state (6 atoms, 720 k-points): 69 s on 16 vCPUs (Intel Xeon).", "Together these used 58 vCPU-minutes."]}}